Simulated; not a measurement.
{"formula": "KAcSnSe3", "space_group": "P2_1/m", "property": "Mössbauer parameters", "of": {"nucleus": "119Sn"}, "method": {"name": "r²SCAN+rVV10", "program": "dft", "known_error": "In our tests its isomer shifts missed 27 measured ones by 0.12 mm/s on average, and its splittings were typically a quarter off, and too large for tin(II)."}, "notes": ["The parameters are for atoms at rest. Velocities are for the γ ray of 23.87 keV. The splitting has the sign of eQVzz, for the excited level's tabulated quadrupole moment Q of −132 mb (Stone, IAEA, INDC(NDS)-0833, 2021).", "The isomer shift is against CaSnO₃ or SnO₂, from the density at the nucleus by a straight line that is fitted to the measured shifts of 27 sites. How well it ranks similar crystals hasn't been tested.", "Spin–orbit coupling is left out, which can move the gradients at and beside Sn. In our tests it moved some heavy elements' by next to nothing, and Bi's in Bi₂Se₃ by over half.", "The remaining notes are on the crystal's structure and ground state.", "The gap in r²SCAN+rVV10 is typically 20 to 30% too narrow, by our tests."], "caution": "The crystal's structure or ground state is in some doubt; see the notes after the results.", "values": {"sites": {"Sn": {"isomer_shift_mm_per_s": 2.87, "quadrupole_splitting_mm_per_s": 0.95, "Vzz_1e21_V_per_m2": -11.4, "asymmetry": 0.06, "Vzz_axis": "at 41° to its shortest bond (to Se)"}}}, "structure": {"cell": {"a": 8.531, "b": 4.354, "c": 11.576, "beta": 102.66}, "sites": [["K", "2e", 0.2516, 0.25, 0.2821], ["Ac", "2e", 0.667, 0.25, 0.1491], ["Sn", "2e", 0.1372, 0.25, 0.5592], ["Se", "2e", 0.0668, 0.25, 0.7713], ["Se", "2e", 0.5931, 0.25, 0.8779], ["Se", "2e", 0.6541, 0.25, 0.4179]], "relaxed_in": "r²SCAN+rVV10", "starting_structure": "a calculated one from the Alexandria database"}, "ground_state": {"method": "r²SCAN+rVV10", "program": "dft", "energy_above_hull_meV_per_atom": 76, "magnetic_order": "none"}, "notes_on_the_results": {"notes": ["By Löwdin's projections, Sn's valence shell holds 1.66 s and 2.03 p electrons, of which the p orbital along the axis of Vzz holds 0.76 electrons, and the two across it 0.63 each on average. These counts move charge from anions to cations, so they compare only between sites with like neighbours, and to about 0.03 electron. In our tests an imbalance of under 0.2 electron followed the gradient poorly. In a few test crystals an s electron was worth about +3.6 mm/s of shift, and a p electron −0.4.", "The remaining notes are on the crystal's structure and ground state.", "The crystal's strongest bonds, judged by their lengths, formed layers before its relaxation, and now form a three-dimensional network."]}, "run_times": {"this_property": ["r²SCAN+rVV10 single point with electric field gradients (12 atoms, 100 k-points): 12 s on 16 vCPUs (AMD EPYC).", "r²SCAN+rVV10 single point (12 atoms, 100 k-points): 44 s on 16 vCPUs (Intel Xeon).", "Together these used 15 vCPU-minutes."]}}